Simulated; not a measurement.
{"formula": "CsLiCdP2O7", "space_group": "Pmc2_1", "property": "surface energy and band edges", "of": {"face": "(1 1 0)", "termination": "2 Cs, with O at 0.21 Å beneath it as cut"}, "method": {"name": "r²SCAN on a slab, with HSE06 for the band edges that are marked so", "program": "dft", "known_error": "In our tests on ten faces, ionisation energies were on average 0.4 eV off in HSE06 and 0.8 in r²SCAN, and up to 1.1 and 1.7 too low (MgO), and seven faces' affinities 0.3 and 0.4 eV off on average, and up to 0.9 and 1.2; the surface energy is untested."}, "notes": ["The band edges are the crystal's own, and leave out the face's states in the gap.", "The slab is bare and stoichiometric. A learned potential (PET-OMat) chose its cut and starting positions, from which r²SCAN relaxed it, with its middle held. A reconstruction may have been missed.", "The remaining notes are on the crystal's structure and ground state.", "The gap in r²SCAN is typically 20 to 30% too narrow, by our tests."], "structure": {"cell": {"a": 12.69, "b": 5.341, "c": 10.612}, "sites": [["Cs", "2a", 0, 0.0204, 0], ["Cs", "2b", 0.5, 0.4758, 0.2561], ["Li", "4c", 0.25, 0.479, 0.0134], ["Cd", "4c", 0.249, 0.0845, 0.7238], ["P", "4c", 0.1178, 0.4683, 0.2558], ["P", "4c", 0.3817, 0.0122, 0.498], ["O", "2a", 0, 0.4534, 0.8007], ["O", "2b", 0.5, 0.0637, 0.0414], ["O", "4c", 0.1202, 0.1848, 0.2571], ["O", "4c", 0.1379, 0.4106, 0.6278], ["O", "4c", 0.1894, 0.4064, 0.8527], ["O", "4c", 0.3123, 0.1735, 0.0694], ["O", "4c", 0.3594, 0.2746, 0.5469], ["O", "4c", 0.379, 0.0144, 0.8558]], "relaxed_in": "r²SCAN", "starting_structure": "a calculated one from the Materials Cloud three-dimensional crystals database, as copied in the data set Massive Atomic Diversity", "slab": {"atoms": 240, "thickness_A": 24.6, "surface_cell": {"a": 10.61, "b": 13.77, "gamma": 90.0}}}, "values": {"surface_energy_J_per_m2": 0.47, "ionisation_energy_eV": 6.19, "electron_affinity_eV": 1.71, "ionisation_energy_hse06_eV": 7.0, "electron_affinity_hse06_eV": 1.37, "gap_at_face_eV": 3.85, "filled_surface_states_above_valence_top_eV": 0.37, "empty_surface_states_below_conduction_bottom_eV": 0.27, "tensile_surface_stress_averaged_over_directions_N_per_m": -0.1, "outer_atoms_move_out_from_slab_middle_A": {"Cs": {"least": -0.17, "greatest": 0.04}}}, "ground_state": {"method": "r²SCAN", "program": "dft", "energy_above_hull_meV_per_atom": 0, "magnetic_order": "none"}, "notes_on_the_results": {"notes": ["The cut breaks 12.3 Cs–O (3.14 to 3.69 Å), 4.1 Cd–O (2.21 to 2.46 Å) and 2.7 Li–O (1.91 to 1.95 Å) bonds per nm², for the two new faces together.", "Another cut of this face gives 0.48 J/m²."]}, "run_times": {"this_property": ["The learned potential PET-OMat, first guess at the structure, which DFT may not use (48 atoms): 17 s on 4 vCPUs (AMD EPYC).", "The learned potential PET-OMat, screening and relaxations of candidate slabs, 8 runs: from 11 s (at most 128 atoms) to 24 min (at most 200 atoms, 9 faces) on 16 vCPUs, summing to 63 min.", "r²SCAN relaxation in a fixed cell, 8 runs (cell with vacuum): from 95 s (144 atoms, 2 k-points, 10 steps) to 7.9 min (240 atoms, 4 k-points, 10 steps) on 16 vCPUs, summing to 27 min.", "r²SCAN single point, 26 runs: from 20 s (48 atoms, 24 k-points) to 16 min (240 atoms, 22 k-points, cell with vacuum) on 16 vCPUs, summing to 75 min.", "r²SCAN single point, 3 runs (48 atoms, 20 k-points): 37 to 67 s each on 4 vCPUs, summing to 2.4 min.", "r²SCAN single point with band energies, 4 runs (240 atoms, 4 k-points, bands at 12 k-points, cell with vacuum): 5.7 to 8.1 min each on 16 vCPUs (AMD EPYC), summing to 28 min.", "r²SCAN single point with band energies, 2 runs (48 atoms, bands at 1 k-point): 23 s (8 k-points) and 31 s (12 k-points) on 4 vCPUs (AMD EPYC).", "HSE06 single point with band energies (48 atoms, 8 k-points, bands at 1 k-point): 31 s on 32 vCPUs (AMD EPYC).", "HSE06 single point, 4 runs (144 atoms, 2 k-points, cell with vacuum): 2.9 to 5.2 min each on 16 vCPUs, summing to 17 min.", "Together these used 57 vCPU-hours.", "These runs were for 9 cuts of its faces together."]}}